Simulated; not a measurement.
{"step": "cyclo[C(CH2CH3)CH2CH2CH2CH2CH2]* → cyclo[C(CH2CH3)CH2CH2CH2CH2CH]* + H*", "face": "Mo(321)", "about": "Part of a network of reactions for the thermal atomic layer deposition of Mo on itself. The slab was cut from the crystal at rev-vdW-DF2's lattice (a = 3.149 Å), and is 8.2 Å thick, with its lowest 45% of atoms held. It has narrow (110) terraces, between close-packed steps. In rev-vdW-DF2's tests of this slab with Cl, CO and an adatom, a finer k-mesh than the energies' moved an energy of adsorption by up to 0.02 eV (0.9%), a wider cell (where the site was the same) by 0.010 eV (0.5%), and more held layers by 0.007 eV (0.4%), where the percentages are of those energies' mean size.", "method": "Plane-wave PAW DFT in our DFT code. rev-vdW-DF2 made the structures and vibrations, from starts that learned potentials proposed, and r²SCAN+rVV10, optB88-vdW and RPBE are single points on those structures. optB88-vdW is close kin to rev-vdW-DF2, so their agreement shows little, and RPBE has no dispersion, so it binds large fragments too weakly. A star marks what is adsorbed. Each fragment is alone in its cell on a clean face, where a film that grows is crowded and rough. Energies are electronic, with no zero-point energy unless they say so. The slab is Mo66, with its lowest 30 atoms held, in a cell of 1.11 nm² by 27.5 Å, with a dipole correction. Its k-mesh is 2×2 shifted for structures and 3×3 for energies, which are extrapolated from a Gaussian smearing of 0.2 eV. Each energy had a search for lower electronic states. rev-vdW-DF2's also tested for a magnet, and the other methods have spin only where it found one. Wavenumbers are with the slab held still, so by the reduced mass the stretch of a bond to one of its atoms is too low, by up to about half where that atom is much the lighter. Reactants and products are each at their lowest found, and apart, from runs that aren't among those timed here. Atoms count as bonded within 1.22 times the sum of their covalent radii plus 0.1 Å, and hollows of different stacking aren't told apart.", "search": "The learned potential PET-MAD began 18 scans and 40 guesses with the bonds half made, and refined the lowest, which it also tried at 24 other places. Another learned potential climbed from 32 copies of the lowest tops. DFT tried 4 of the lowest paths, and a lower one may exist. Moves between sites and conformers are taken to be faster than the step. One calculator jumped between all these structures, which is the likely cause of any warning on its trajectory's energy.", "known_errors": ["Against 15 barriers of small molecules on Ru, Rh, Ir and NiAl, derived from measurements (three are those of functionals that match molecular beams, one of them RPBE), the mean absolute error was 0.41 eV (46% of the mean size) in rev-vdW-DF2, 0.50 (55%) in r²SCAN+rVV10, 0.35 (39%) in optB88-vdW and 0.16 (18%) in RPBE. On average rev-vdW-DF2 put the 7 from the gas 0.56 eV (77%) too low, the 5 splittings on the surface 0.29 eV (31%) too low and the 3 recombinations 0.28 eV (22%) too high. In rev-vdW-DF2, 29 differences between them of over 0.2 eV (0.87 on average) were 58% off, and 86% had the right sign. So rev-vdW-DF2 missed our pass mark (0.2 eV and 25%, with differences under 50% off and 85% right in sign). RPBE met it. Trends between faces are barely tested. No measured case had a halogen, a precursor or a large ligand, or was on Mo or a silicide.", "A random 162 steps were searched again on PET-MAD alone, about three times as hard and from another seed. In rev-vdW-DF2 its top was over 0.1 eV lower (about 14% of a typical barrier) in 24, and that much higher in 11. Only 10 of the lower ones were converged saddles that lead to the products, and those were at most 0.5 eV lower.", "As a test of the program alone, VASP made r²SCAN+rVV10 single points on the same structures for 1099 steps of smaller fragments without spin. Its barriers differed from our DFT code's by a mean 0.004 eV (0.6% of their mean size), and by at most 0.03."], "outcome": "The top is a saddle that was converged on DFT's forces, with a negative curvature along its mode. DFT relaxations from its two sides gave the structures before and after it. Those could stop at 0.05 eV/Å, so either may be a shelf and no true minimum.", "top_above_the_reactants_eV": {"rev-vdW-DF2": 0.2, "r²SCAN+rVV10": 0.22, "optB88-vdW": 0.2, "RPBE": 0.36, "range": "0.16 eV, 65% of their mean size (0.02 eV without RPBE)"}, "reaction_energy_eV": {"rev-vdW-DF2": -0.7, "r²SCAN+rVV10": -0.8, "optB88-vdW": -0.72, "RPBE": -0.59, "range": "0.21 eV, 30% of their mean size (0.10 eV without RPBE)", "signs": "agree"}, "rates": {"about": "By transition-state theory, at kT/h over the highest in free energy of the top and the two sides, with no tunnelling, diffusion or count of equivalent paths. Where two fragments meet, a constant is per site, and is to be multiplied by both coverages. The adsorbate's atoms vibrate harmonically on a rigid slab, with imaginary modes and those under 50 cm⁻¹ raised to that, which understates the entropy of what is loosely bound.", "°C": [200, 300, 400], "forward": {"rev-vdW-DF2_zero_point_change_to_the_top_eV": -0.13, "rev-vdW-DF2_prefactor_over_the_top_at_300_°C_per_s": "7.0e+12", "log10_rate_constant_per_s": {"rev-vdW-DF2": [12.0, 12.3, 12.4], "r²SCAN+rVV10": [11.9, 12.1, 12.3], "optB88-vdW": [12.0, 12.2, 12.4], "RPBE": [10.3, 10.8, 11.2], "range": [1.7, 1.5, 1.2], "range_without_RPBE": [0.1, 0.2, 0.1]}}, "backward": {"rev-vdW-DF2_zero_point_change_to_the_top_eV": 0.0, "rev-vdW-DF2_prefactor_over_the_top_at_300_°C_per_s": "1.3e+13", "log10_rate_constant_per_s": {"rev-vdW-DF2": [3.5, 5.2, 6.5], "r²SCAN+rVV10": [2.3, 4.2, 5.6], "optB88-vdW": [3.3, 5.0, 6.3], "RPBE": [3.0, 4.8, 6.1], "range": [1.2, 1.0, 0.9], "range_without_RPBE": [1.2, 1.0, 0.9]}}}, "in_rev-vdW-DF2": {"apart": {"cyclo[C(CH2CH3)CH2CH2CH2CH2CH2]*": "C to 1 Mo (×3); H to 1 Mo (×2); C to 2 Mo", "cyclo[C(CH2CH3)CH2CH2CH2CH2CH]*": "C to 1 Mo (×2); C to 2 Mo; H to 1 Mo", "H*": "H to 2 Mo"}, "along_the_path": {"before": {"eV_against_the_top_on_the_structures_mesh": -0.1, "parting_C9–H11_Å": 1.2, "bonded": "C to 1 Mo (×2); H to 1 Mo (×2); C to 2 Mo"}, "top": {"eV_against_the_top_on_the_structures_mesh": 0.0, "parting_C9–H11_Å": 1.48, "bonded": "C to 1 Mo (×2); H to 1 Mo (×2); C to 2 Mo"}, "after": {"eV_against_the_top_on_the_structures_mesh": -0.44, "parting_C9–H11_Å": 2.64, "bonded": "C to 1 Mo (×2); H to 1 Mo; C to 2 Mo; H to 3 Mo"}}, "at_the_top": {"bonds_to_the_slab_Å": {"C5–Mo(s)": [2.61], "H7–Mo(s)": [2.05], "C8–Mo(s)": [2.39, 2.43], "C9–Mo(s)": [2.34], "H11–Mo(s)": [1.81]}, "own_bonds_Å": {"C1–C5": 1.52, "C5–H7": 1.15, "C5–C8": 1.54, "C8–C9": 1.49, "C9–C12": 1.52, "C12–C15": 1.53, "C15–C18": 1.54, "C8–C21": 1.54, "C18–C21": 1.53}, "bader_charge_e": -0.62, "bader_charges_e": {"C1": 0.01, "C5": -0.01, "C8": -0.29, "C9": -0.14, "C12": 0.06, "C15": 0.04, "C18": 0.04, "C21": 0.02}, "work_function_eV": {"clean": 4.45, "with_it": 3.59}, "d_band_centre_of_the_bonded_atoms_when_clean_eV": -0.15, "largest_move_of_a_slab_atom_Å": 0.15, "wavenumbers_cm-1": "795i 57 60 81 108 113 148 195 216 250 262 287 342 378 444 466 527 559 680 699 729 762 825 875 899 919 964 1013 1022 1039 1058 1070 1085 1104 1134 1139 1194 1199 1228 1255 1279 1292 1302 1304 1323 1338 1350 1392 1408 1423 1427 1433 1435 1504 1716 2378 2733 2806 2859 2878 2898 2910 2913 2950 2955 2973 2980 2995 3013", "structure_Å": "C1 0.00 0.00 2.63; H2 1.10 0.00 2.67; H3 -0.29 0.68 1.82; H4 -0.37 0.40 3.59; C5 -0.52 -1.41 2.39; H6 -0.24 -2.06 3.23; H7 0.17 -1.82 1.56; C8 -2.03 -1.60 2.13; C9 -2.92 -0.46 2.47; H10 -2.37 0.47 2.71; H11 -3.80 0.22 1.49; C12 -4.02 -0.76 3.47; H13 -3.53 -0.96 4.45; H14 -4.65 0.13 3.61; C15 -4.88 -1.96 3.07; H16 -5.54 -1.65 2.24; H17 -5.54 -2.24 3.90; C18 -4.03 -3.17 2.61; H19 -4.30 -3.43 1.56; H20 -4.29 -4.08 3.18; C21 -2.53 -2.94 2.71; H22 -2.22 -2.96 3.78; H23 -1.99 -3.79 2.24; Mo(s) -1.08 -2.57 0.11; Mo(s) -3.03 -0.71 0.14"}}, "run_times": ["a search for a fragment's poses with the learned potential PET-MAD (89 atoms): 1,183 s on 16 vCPUs (Intel Xeon).", "a search for a step's saddles with the learned potential PET-MAD (89 atoms): 558 s on 16 vCPUs (Intel Xeon).", "rev-vdW-DF2 search for a saddle and its ends in our DFT code, with the learned potential PET-MAD choosing the steps, 2 runs (89 atoms): 255 to 3,512 s each on 16 vCPUs (AMD EPYC, Intel Xeon).", "rev-vdW-DF2 relaxation of a slab in our DFT code (66 atoms): 29 s on 16 vCPUs (AMD EPYC).", "rev-vdW-DF2 single point on a slab in our DFT code, with a search for lower electronic states, 3 runs (66 to 89 atoms): 27 to 514 s each on 16 vCPUs (AMD EPYC, Intel Xeon).", "r²SCAN+rVV10 single point on a slab in our DFT code, with a search for lower electronic states, 2 runs (66 to 89 atoms): 185 to 538 s each on 16 vCPUs (AMD EPYC, Intel Xeon).", "optB88-vdW single point on a slab in our DFT code, with a search for lower electronic states, 2 runs (66 to 89 atoms): 40 to 55 s each on 16 vCPUs (AMD EPYC).", "RPBE single point on a slab in our DFT code, with a search for lower electronic states, 2 runs (66 to 89 atoms): 35 to 113 s each on 16 vCPUs (AMD EPYC, Intel Xeon).", "searches for saddles and their ends with a learned potential, and not DFT (89 atoms): 20 s on one shared H100.", "rev-vdW-DF2 force constants of an adsorbate by finite differences in our DFT code, 4 runs (89 atoms): 566 to 2,650 s each on 16 vCPUs (AMD EPYC, Intel Xeon)."]}